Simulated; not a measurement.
{"formula": "Sr2Pd6InP", "space_group": "Pmmn", "property": "Bader charges", "method": {"name": "r²SCAN, with Bader's analysis of the density", "program": "our DFT code", "known_error": "In our tests on over 100 crystals, our DFT code's and VASP's mean charges of an element differed by 0.01 e in the median, and by about 0.3 e at most, in perchlorates, where our DFT code's match a calculation with all the electrons."}, "notes": ["Sites are numbered by element in the order of the structure's list, and are given only where an element's atoms differ by 0.05 e or more.", "A Bader charge is not an oxidation state: in a salt it's usually smaller, and in an alloy it also counts how the atoms share the space.", "Our own script averages the atoms' charges, and gives any maximum of the density on a bond between two like atoms of a non-metal or metalloid to those atoms.", "Electrons between the atoms, as in an electride, count as an atom's unless the density has a maximum there."], "structure": {"origin_choice": 2, "cell": {"a": 5.758, "b": 8.89, "c": 8.147}, "sites": [["Sr", "4e", 0.25, 0.5178, 0.2227], ["Pd", "4e", 0.25, 0.5035, 0.6076], ["Pd", "4f", 0.002, 0.25, 0.0639], ["Pd", "4f", 0.0138, 0.25, 0.4987], ["In", "2a", 0.25, 0.25, 0.7904], ["P", "2b", 0.25, 0.75, 0.7176]], "relaxed_in": "r²SCAN", "starting_structure": "a calculated one from the Alexandria database"}, "values": {"mean_charges_e": {"Sr": 1.42, "Pd": -0.51, "In": 0.31, "P": -0.11}, "charges_of_unlike_sites_e": {"Pd1": -0.44, "Pd2": -0.68, "Pd3": -0.4}, "mean_basin_volumes_Å3": {"Sr": 19.0, "Pd": 22.3, "In": 21.8, "P": 14.8}}, "ground_state": {"method": "r²SCAN", "program": "our DFT code", "energy_above_hull_meV_per_atom": 69, "magnetic_order": "none"}, "run_times": {"this_property": ["Our DFT code, r²SCAN single point with Bader charges (20 atoms, 210 k-points): 26 s on 16 vCPUs (Intel Xeon)."]}}